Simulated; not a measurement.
{"formula": "Cd3ZnS4", "space_group": "P-43m", "property": "Seebeck coefficient against doping and temperature", "of": {"carriers": "electrons"}, "method": {"name": "Boltzmann equation at a constant relaxation time, on r²SCAN's bands with spin–orbit coupling", "program": "The DFT code and BoltzTraP2 26.3.1"}, "notes": ["BoltzTraP2 interpolated the bands from 107 k-points that symmetry leaves distinct, and misses further points near the edges by about 1 meV.", "Each mass is that of one parabolic band with as many electrons and the same conductivity or Seebeck coefficient.", "While one sign of carrier conducts, the coefficient depends on how the relaxation time changes with energy, and not on its length. The second set of values has scattering in proportion to the density of states, which in doped crystals missed measurements by more, nearly always falling short, and sometimes had the wrong sign.", "The highest power factor is sought among the dopings of 10¹⁷ to 10²¹ per cm³ that give the coefficient the carriers' own sign, and leave the Fermi level within 0.5 eV of the gap.", "Doping only moves the Fermi level in the static crystal's bands, which is crude at 10²¹ per cm³. Phonon drag and polarons are left out, and whether the crystal can be so doped or so heated isn't calculated.", "The remaining notes are on the crystal's structure and ground state.", "The gap in r²SCAN is typically 20 to 30% too narrow, by our tests."], "caution": "Some of these results are doubtful; see the notes after them.", "values": {"net_doping_per_cm3": [1e+18, 1e+19, 1e+20, 1e+21], "seebeck_coefficient_microvolt_per_K": {"300 K": [-266, -102, -27, null], "600 K": [-357, -173, -55, null], "900 K": [-413, -223, -81, null]}, "seebeck_coefficient_with_scattering_by_density_of_states_microvolt_per_K": {"300 K": [-216, -66, -9, null], "600 K": [-302, -123, -21, null], "900 K": [-354, -166, -35, null]}, "conductivity_over_relaxation_time_1e18_per_ohm_m_s": {"300 K": [0.16, 1.5, 11, null], "600 K": [0.15, 1.4, 11, null], "900 K": [0.14, 1.4, 11, null]}, "fermi_level_above_the_conduction_band_bottom_eV": {"300 K": [-0.01, 0.09, 0.39, null], "600 K": [-0.08, 0.07, 0.38, null], "900 K": [-0.18, 0.02, 0.36, null]}, "conductivity_mass_in_electron_masses": {"300 K": [0.18, 0.19, 0.25, null], "600 K": [0.19, 0.2, 0.25, null], "900 K": [0.2, 0.21, 0.26, null]}, "seebeck_mass_in_electron_masses": {"300 K": [0.17, 0.17, 0.2, null], "600 K": [0.17, 0.18, 0.2, null], "900 K": [0.18, 0.18, 0.2, null]}, "highest_power_factor_over_relaxation_time_1e10_W_per_m_K2_s": {"300 K": 1.6, "600 K": 4.5, "900 K": 8.0}, "doping_at_that_power_factor_per_cm3": {"300 K": 6e+18, "600 K": 2e+19, "900 K": 4e+19}, "seebeck_coefficient_at_that_power_factor_microvolt_per_K": {"300 K": -132, "600 K": -137, "900 K": -134}, "gap_of_these_bands_eV": 1.72}, "structure": {"cell": {"a": 5.753}, "sites": [["Cd", "3c", 0, 0.5, 0.5], ["Zn", "1a", 0, 0, 0], ["S", "4e", 0.2365, 0.2365, 0.2365]], "relaxed_in": "r²SCAN", "starting_structure": "a calculated one from the Materials Project"}, "ground_state": {"method": "r²SCAN", "program": "dft", "energy_above_hull_meV_per_atom": 13, "magnetic_order": "none"}, "notes_on_the_results": {"notes": ["The bands have a gap of 1.72 eV, against a gap of 1.74 eV without spin–orbit coupling.", "Within 0.3 eV of their bottom, the conduction bands have minima at Γ (one valley).", "A null Seebeck coefficient at one doping is where the Fermi level would lie over 0.5 eV beyond the gap, which wasn't calculated."], "on_the_method": {"known_error": "In our only tests with gaps over 1 eV in r²SCAN, on three oxides and TiCoSb, whose gaps reach 2.2 eV, it fell short of all 14 measured coefficients, typically by a third."}}, "run_times": {"this_property": ["r²SCAN+SOC single point with band energies, 2 runs (8 atoms, 54 k-points): 14 s (bands at 2 k-points) and 26 s (bands at 19 k-points) on 4 vCPUs (AMD EPYC).", "r²SCAN+SOC single point with band energies, 2 runs (8 atoms, 54 k-points): 18 s (bands at 46 k-points) and 19 s (bands at 60 k-points) on 16 vCPUs (AMD EPYC).", "BoltzTraP2, band interpolation and Boltzmann transport (8 atoms, 18 bands, 107 irreducible k-points): 8 s on 4 vCPUs (Intel Xeon).", "BoltzTraP2, band interpolation and search for valleys (8 atoms, 18 bands, 107 irreducible k-points): 8 s on 4 vCPUs (Intel Xeon).", "Together these used 14 vCPU-minutes."]}}